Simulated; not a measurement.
{"formula": "Ra2Cu2PaSe5", "space_group": "C2/m", "property": "electric field gradients and quadrupole couplings", "method": {"name": "r²SCAN+rVV10", "program": "dft", "known_error": "In our tests on 74 crystals, none a known magnet or with a U, 83 quadrupole couplings lay typically 10% from the measured ones, but small ones can be far off, and in four salts with nearly degenerate d orbitals Fe's Mössbauer splittings were mostly 1.6 to 3 times too large."}, "notes": ["The gradients are for atoms at rest. Vzz is the tensor's principal value of largest size. A coupling is the size of eQVzz/h, for the isotope's tabulated quadrupole moment Q (Stone, IAEA, INDC(NDS)-0833, 2021). A site's number counts its element's sites in the structure's order.", "Spin–orbit coupling is left out, which can move the gradients at and beside Pa. In our tests it moved some heavy elements' by next to nothing, and Bi's in Bi₂Se₃ by over half.", "We haven't compared a gradient at Ra with measurement, so the known error doesn't cover it.", "The gradients are those of the magnetic state, whose order, uneven filling of the orbitals or slight distortion can give a site a gradient or an asymmetry that the structure's symmetry forbids. Where it makes a site's atoms differ, the largest is given. An NQR line leaves out the hyperfine field of that order, which would split it.", "The remaining notes are on the crystal's structure and ground state.", "Nearly all the compounds of Ra from which the hull is built are copies of like elements' compounds, so a missing competing phase is likelier than usual.", "Few compounds of Pa have been made, so a missing competing phase is likelier than usual.", "A partly filled 5f shell has several states in r²SCAN, and a calculation can end in one that is up to 0.1 eV per atom above the lowest, with another gap and another ranking of the magnetic orders.", "r²SCAN puts the filled 5f levels of protactinium too high and the empty ones too low, so the real gap may be much wider than r²SCAN's.", "r²SCAN+rVV10 can choose the wrong magnetic order, or give one to a crystal that really has none."], "caution": "Some of these results are doubtful; see the notes after them.", "values": {"sites": {"Ra": {"Vzz_1e21_V_per_m2": -12.5, "asymmetry": 0.26}, "Cu": {"Vzz_1e21_V_per_m2": 1.9, "asymmetry": 0.2, "Vzz_axis": "towards a neighbouring Se", "isotope": "63Cu", "quadrupole_coupling_size_MHz": 10.1, "highest_NQR_line_MHz": 5.09}, "Pa": {"Vzz_1e21_V_per_m2": null}, "Se1": {"Vzz_1e21_V_per_m2": 16.8, "asymmetry": 0.4}, "Se2": {"Vzz_1e21_V_per_m2": 11.0, "asymmetry": 0.82}, "Se3": {"Vzz_1e21_V_per_m2": 8.53, "asymmetry": 0.32}}}, "structure": {"cell": {"a": 14.478, "b": 4.219, "c": 9.748, "beta": 115.64}, "sites": [["Ra", "4i", 0.1774, 0, 0.7012], ["Cu", "4i", 0.4518, 0, 0.7104], ["Pa", "2a", 0, 0, 0], ["Se", "2d", 0, 0.5, 0.5], ["Se", "4i", 0.1421, 0, 0.3095], ["Se", "4i", 0.3852, 0, 0.0628]], "relaxed_in": "r²SCAN+rVV10", "starting_structure": "a guess, made by putting other elements into another crystal's structure, with its cell estimated from like compounds, by learned potentials and a fit to DFT's volumes"}, "ground_state": {"method": "r²SCAN+rVV10", "program": "dft", "energy_above_hull_meV_per_atom": 0, "magnetic_order": "antiferromagnetic", "kind_of_order_is_decided_in_this_method": false}, "notes_on_the_results": {"notes": ["In 10²¹ V/m², Vzz comes out as −9.42 (asymmetry 0.84) at Pa. That isn't given as a value, since the f shell may be partly filled, and this calculation can't be relied on for which of its orbitals are filled.", "By Löwdin's projections, Cu's d orbitals hold 9.78 electrons, and dxy + dx²−y² − (dxz + dyz)/2 − dz² is +0.03, with z along the axis of Vzz. These counts move charge from anions to cations, so they compare only between sites with like neighbours, and to about 0.03 electron. A positive imbalance makes Vzz more positive, but uneven p orbitals, which aren't counted, often outweigh it.", "Where the asymmetry is near 1, Vzz's sign and axis say little.", "The remaining notes are on the crystal's structure and ground state.", "The ground state's moments on protactinium are the spins alone, without the orbital moments that spin–orbit coupling brings. The real moments on protactinium, and their order, may be quite different, or they may vanish.", "The magnetic order is undecided, since the lowest states are too close to rank with confidence."]}, "run_times": {"this_property": ["r²SCAN+rVV10 single point with electric field gradients, 2 runs (20 atoms, spin-polarised): 89 s (192 k-points) and 8.9 min (400 k-points) on 16 vCPUs.", "r²SCAN+rVV10 single point (20 atoms, 192 k-points, spin-polarised): 9.7 min on 16 vCPUs (Intel Xeon).", "Together these used 5.3 vCPU-hours."]}}